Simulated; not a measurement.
{"formula": "MgZn3O4", "space_group": "Cm", "property": "point defect", "of": {"defect": "Al on Zn's site", "site": ["Zn", "2a", 0.7481, 0, 0.4147]}, "method": {"name": "HSE06 supercell at one k-point, with the atoms held where r²SCAN left them after a search in PBEsol, and corrected for its size", "program": "VASP 6.6.1, with our DFT code for the band gap and the permittivities, and pydefect 0.10.1 for the correction", "known_error": "Twenty donors' levels were 0.13 eV from measured ones on average, but the eight deeper than 0.1 eV were 0.3 off and the worst 1.2."}, "notes": ["Only the nearest neighbours are listed, so longer bonds may be left out.", "The remaining notes are on the crystal's structure and ground state.", "The gap of an oxide of Zn, Cd, In or tetravalent Sn in r²SCAN is often half the real one."], "caution": "Some of these results are doubtful; see the notes after them.", "structure": {"cell": {"a": 11.784, "b": 3.25, "c": 5.609, "beta": 118.43}, "sites": [["Mg", "2a", 0, 0, 0], ["Zn", "2a", 0.2474, 0, 0.9094], ["Zn", "2a", 0.4985, 0, 0.495], ["Zn", "2a", 0.7481, 0, 0.4147], ["O", "2a", 0.0565, 0, 0.7219], ["O", "2a", 0.3064, 0, 0.3042], ["O", "2a", 0.5571, 0, 0.2204], ["O", "2a", 0.8096, 0, 0.8084]], "relaxed_in": "r²SCAN", "starting_structure": "a calculated one from the Materials Project"}, "values": {"host_band_gap_eV": 3.08, "stable_charges": [1, 0], "transition_levels": [{"charges": "+1/0", "above_valence_band_eV": 3.02, "below_conduction_band_eV": 0.05, "kind": "shallow donor"}]}, "ground_state": {"method": "r²SCAN", "program": "our DFT code", "energy_above_hull_meV_per_atom": 25, "magnetic_order": "none"}, "notes_on_the_results": {"notes": ["Charges from +1 to −1 were calculated, in a supercell of 72 atoms whose images lie 9.8 Å apart. There, at one mean-value k-point, away from Γ, VASP relaxed ten defect structures with PBEsol, and then, with r²SCAN, the best at each charge that the defect held. A relaxation stops, often at its first step in the second functional, once it is predicted to gain under 4 meV more in the first or 8 meV in the second, and that gain is counted. One that runs out of steps may have up to 50 meV left. The size correction (after Kumagai and Oba) uses a static permittivity of 7.6 to 8.6 by axis. Of three sites it is on the one that is lowest at a charge of +1, by 0.02 and 0.03 eV in PBEsol. Its other charges were started only there, and on another site its levels may differ.", "VASP then ran HSE06 on two of the defect's structures and on the perfect cell, with the atoms held. Those are the states that were stable in r²SCAN or might become so, and the hybrid hasn't tested any other charge. The valence-band top is the perfect cell's highest level, moved by r²SCAN's step from its k-point to the true top, and the gap of 3.1 eV is HSE06's by our DFT code.", "As the Fermi level rises through the gap, the defect's charge goes from +1 to 0. (+1/0) is shallow: no deeper state of its electron was found, and a hydrogen-like model with a calculated band mass of 0.25 free-electron masses binds it by roughly 0.054 eV. No negative state was found to be stable in the gap.", "Counting from the valence-band top, the study from r²SCAN's energies, in the same gap, has (+1/0) shallow, about 0.054 eV from the conduction-band bottom by a hydrogen-like model.", "At a charge of +1, it has 4 O at 1.79 Å, where Zn had 4 O at 1.97 Å.", "In HSE06 some of the charge is in a band at a charge of 0, so that state is left out.", "At a charge of −1 the extra electrons spread widely from each of the search's usual starting structures that settled in PBEsol, whose conduction band lies too low. So four distorted starting structures were relaxed again at a k-point where that band lies 0.98 eV higher. None gave a settled structure with those electrons localised in the gap. A DX centre isn't ruled out.", "These further numbers aren't settled. A state at a charge of 0 isn't counted, since some of the charge is in a band. If it is counted, then by HSE06's own states, at +1 and 0, (+1/0) lies 0.41 eV inside the conduction band. The energy of so spread an electron depends on the cell. At its one k-point, the perfect crystal's lowest empty level lies 0.84 eV above the conduction-band bottom, and the electron gains up to 0.15 eV by exchange with itself.", "A shallow level's depth isn't the hybrid's own, since the model takes its mass and permittivity from the study in r²SCAN. HSE06 often makes so wide a gap too narrow, by a few tenths of an eV or, in the widest, by over 2 eV, so levels may lie further from one edge or both than is given, and one just inside the true gap may be missed."]}, "run_times": {"this_property": ["Our DFT code, r²SCAN single point (8 atoms, 96 k-points): 5 s on 4 vCPUs (AMD EPYC 9R45).", "Our DFT code, HSE06 single point with band energies (8 atoms, 108 k-points, bands at 1 k-point): 26 s on 16 vCPUs (AMD EPYC).", "Our DFT code, r²SCAN single point with band energies (8 atoms, 225 k-points, bands at 4 k-points): 7 s on 4 vCPUs (Intel Xeon 6975P-C).", "Our DFT code, r²SCAN DFPT Γ-point phonons, permittivity and Born charges with their ground state (8 atoms, 160 k-points, further k-points of its own for the field's response): 1.8 min on 4 vCPUs (AMD EPYC 9R45).", "pydefect, finite-size charge corrections, 10 runs: 2 to 3 s each on 4 vCPUs (AMD EPYC), summing to 24 s.", "Its runs, timed or not, include those on the perfect crystal, and the semilocal search for the defect's structures."]}}